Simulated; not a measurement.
{"formula": "Mn3Fe5", "space_group": "Pmm2", "property": "Bader charges", "method": {"name": "r²SCAN, with Bader's analysis of the density", "program": "our DFT code", "known_error": "In our tests on over 100 crystals, our DFT code's and VASP's mean charges of an element differed by 0.01 e in the median, and by about 0.3 e at most, in perchlorates, where our DFT code's match a calculation with all the electrons."}, "notes": ["Sites are numbered by element in the order of the structure's list, and are given only where an element's atoms differ by 0.05 e or more.", "A Bader charge is not an oxidation state: in a salt it's usually smaller, and in an alloy it also counts how the atoms share the space.", "Our own script averages the atoms' charges, and gives any maximum of the density on a bond between two like atoms of a non-metal or metalloid to those atoms.", "Electrons between the atoms, as in an electride, count as an atom's unless the density has a maximum there.", "The remaining notes are on the crystal's structure and ground state.", "r²SCAN puts the magnetic metals Cr, Fe and Co too low in energy beside many of their compounds, so one that has been made can seem unstable, most of all where that element is among its competing phases.", "r²SCAN can give a metal moments that are too large, or that the real one lacks, and can choose the wrong order.", "r²SCAN's large moments on Mn made several metals' volumes over 5% too large in our tests."], "caution": "The crystal's structure or ground state is in some doubt; see the notes after the results.", "structure": {"cell": {"a": 2.932, "b": 4.103, "c": 8.209}, "sites": [["Mn", "1a", 0, 0, 0], ["Mn", "1b", 0, 0.5, 0.2586], ["Mn", "1c", 0.5, 0, 0.2472], ["Fe", "1a", 0, 0, 0.5087], ["Fe", "1b", 0, 0.5, 0.7579], ["Fe", "1c", 0.5, 0, 0.7459], ["Fe", "1d", 0.5, 0.5, 0.5105], ["Fe", "1d", 0.5, 0.5, 0.9948]], "relaxed_in": "r²SCAN", "starting_structure": "a calculated one from the Alexandria database"}, "values": {"mean_charges_e": {"Mn": 0.12, "Fe": -0.07}, "charges_of_unlike_sites_e": {"Mn1": 0.2, "Mn2": 0.11, "Mn3": 0.05, "Fe1": -0.09, "Fe2": -0.01, "Fe3": -0.02, "Fe4": -0.03, "Fe5": -0.2}, "mean_basin_volumes_Å3": {"Mn": 12.4, "Fe": 12.3}}, "ground_state": {"method": "r²SCAN", "program": "our DFT code", "energy_above_hull_meV_per_atom": 64, "magnetic_order": "antiferromagnetic"}, "notes_on_the_results": {"notes": ["The remaining notes are on the crystal's structure and ground state.", "The crystal's relaxation moved far from the starting structure."]}, "run_times": {"this_property": ["Our DFT code, r²SCAN single point with Bader charges (16 atoms, 416 k-points, spin-polarised): 88 s on 16 vCPUs (AMD EPYC)."]}}